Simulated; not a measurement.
{"material": "amorphous Hf₀.₉Al₀.₁O₁.₁₉N₀.₅₁ on Ga₂AsP", "family": "amorphous insulators on silicon, germanium and other cubic channels", "design": {"channel": "Ga2AsP", "host": "Hf", "guest": "Al", "share": 0.1, "nitrogen": 0.3}, "what": "band alignment of amorphous Hf₀.₉Al₀.₁O₁.₁₉N₀.₅₁ and Ga₂AsP(001), as the mean of 10 stacks", "method": "A stack is periodic, with two abrupt interfaces on Ga₂AsP(001), and has no native oxide, interlayer, hydrogen or fixed charge. Both of the channel's faces end in Ga. The insulator has just enough extra anions to take the electrons of the faces' cut bonds. The channel is an unstrained, ordered cell of eight atoms, and not a random alloy. The insulator was melted and quenched between the faces by the learned potential PET-MAD, with every mass set to 25 u, under restraints that keep the channel whole, its back bonds free of anions, the anions apart and the film unpolarised. Then r²SCAN relaxed it for up to about eight steps at one k-point, with the channel's inner planes held, and lined up the two sides by the potentials at their atoms. The insulator's edges are medians over 6 cells of the glass alone, which PET-MAD quenched and r²SCAN relaxed. They are from PBE0 with 1/ε∞ of exact exchange, in one snapshot of PET-MAD's zero-point and 300 K vibrations. The channel's edges are HSE06's at r²SCAN's lattice, with the valence edge raised as spin–orbit coupling raises r²SCAN's. The code is our DFT code, but for the channel's lattice and spin–orbit shift and the glass's ε∞, which are VASP's. The optical permittivity is from r²SCAN in VASP.", "check_against_measurements": {"summary": "This method failed its check, against internal photoemission from one group on 12 channels and photoemission from seven groups on silicon. Between channels, a change in the insulator's conduction edge over the channel's valence edge was 0.68 eV off (root mean square), where 0.5 was allowed and predicting no change gives 0.70. A change of insulator was 0.69 eV off for electrons, against 0.64, and 0.87 for holes, against 0.92. Without silica, both were about twice as far off as predicting no change. Against internal photoemission, the conduction edges of insulators other than silica lay 0.5 eV too low on silicon, on average, and 0.5 eV too high on germanium. Barriers for holes were 0.7 eV too high on average, and Al₂O₃'s and HfO₂'s on silicon 0.9 to 2.3 eV too high. Nine of the alloy channels weren't compared, SiGe among them. The channel's gap, which the barrier for electrons subtracts, is unchecked, as are the density, the permittivity and the bonds.", "properties": {}}, "caveats": ["The potential feels no long-range field, and it sets where the ions near the interface end up, and so the interface's dipole. Melting eight pairs again in r²SCAN moved their mean barriers by up to 0.7 eV, and the standard errors leave that out.", "A stack has a gap if r²SCAN gives it over 0.3 eV at its one k-point. The others are averaged in, and the mean is unsound if they are the majority.", "By our own rule, a cell is partly crystallised if its cations' strongest Bragg peak is over half a perfect crystal's. Glassy ones have 0.15 to 0.4 of it, and some lie between.", "The hybrid's gaps of these glasses can miss those of real films by about 2 eV either way. Silica's is 9.9 eV against a measured 8.9 (Afanas'ev and Stesmans, 2000)."], "percent_of_stacks_with_a_gap": 90.0, "channel_gap_ev": 1.815, "values": {"electron_barrier_ev": 0.933, "hole_barrier_ev": 1.633, "insulator_gap_ev": 4.38, "density_g_cm3": 9.011, "optical_permittivity": 4.977}, "standard_errors_of_sampling": {"electron_barrier_ev": 0.104, "hole_barrier_ev": 0.117, "insulator_gap_ev": 0.049, "density_g_cm3": 0.06, "optical_permittivity": 0.044}, "standard_deviation_between_stacks_ev": 0.322, "with_the_glass_edges_from": {"r2scan": {"electron_barrier_ev": 0.519, "hole_barrier_ev": 1.052}, "hse06": {"electron_barrier_ev": 0.854, "hole_barrier_ev": 1.562}, "dielectric_dependent_pbe0_at_rest": {"electron_barrier_ev": 1.052, "hole_barrier_ev": 1.709}}, "partly_crystallised_but_counted_with_the_rest": {"stacks": "0 of 10", "cells_of_the_glass": "0 of 6"}, "definitions": "The barrier for holes is the channel's valence edge less the insulator's, and that for electrons is the insulator's conduction edge less the channel's. By our own rule, the glass's valence edge passes over one filled level for every 20 anions, which in oxides usually puts it 0.2 to 0.7 eV under the highest, and with nitrogen can put it further. Its conduction edge passes over up to as many empty levels that are spread over fewer than ten atoms.", "run_times": ["r²SCAN and HSE06 on the channel's crystal in our DFT code (8 atoms): 49 s on 16 vCPUs (AMD EPYC).", "melt, quench and vibrations of the glass with PET-MAD, 6 runs (105 atoms): 884 to 3,028 s each on 4 vCPUs (AMD EPYC, Intel Xeon).", "r²SCAN relaxation of the glass in our DFT code, 6 runs (105 atoms): 165 to 512 s each on 16 vCPUs (AMD EPYC, Intel Xeon).", "levels of the glass in our DFT code, once with HSE06 and twice with dielectric-dependent PBE0, 6 runs (105 atoms): 536 to 952 s each on 16 vCPUs (AMD EPYC, Intel Xeon).", "melt and quench of the insulator on the channel with PET-MAD, 10 runs (225 atoms): 1,006 to 1,425 s each on 16 vCPUs (AMD EPYC, Intel Xeon).", "r²SCAN relaxation of the stack in our DFT code, 10 runs (225 atoms): 273 to 801 s each on 16 vCPUs (AMD EPYC, Intel Xeon)."]}